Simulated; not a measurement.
{"formula": "GaCr3S6", "space_group": "P3m1", "property": "electric field gradients and quadrupole couplings", "method": {"name": "r²SCAN", "program": "dft", "known_error": "In our tests on 74 crystals, none a known magnet or with a U, 83 quadrupole couplings lay typically 10% from the measured ones, but small ones can be far off, and in four salts with nearly degenerate d orbitals Fe's Mössbauer splittings were mostly 1.6 to 3 times too large."}, "notes": ["The gradients are for atoms at rest. Vzz is the tensor's principal value of largest size. A coupling is the size of eQVzz/h, for the isotope's tabulated quadrupole moment Q (Stone, IAEA, INDC(NDS)-0833, 2021). A site's number counts its element's sites in the structure's order.", "The gradients are those of the magnetic state, whose order, uneven filling of the orbitals or slight distortion can give a site a gradient or an asymmetry that the structure's symmetry forbids. Where it makes a site's atoms differ, the largest is given. An NQR line leaves out the hyperfine field of that order, which would split it.", "The remaining notes are on the crystal's structure and ground state.", "r²SCAN can give a metal moments that are too large, or that the real one lacks, and can choose the wrong order."], "caution": "The crystal's structure or ground state is in some doubt; see the notes after the results.", "structure": {"cell": {"a": 7.043, "c": 17.171}, "sites": [["Ga", "1a", 0, 0, 0], ["Ga", "1a", 0, 0, 0.2554], ["Ga", "1b", "1/3", "2/3", 0.3374], ["Ga", "1c", "2/3", "1/3", 0.6774], ["Cr", "1a", 0, 0, 0.625], ["Cr", "1b", "1/3", "2/3", 0.9469], ["Cr", "1c", "2/3", "1/3", 0.2987], ["Cr", "3d", 0.1765, 0.8235, 0.7993], ["Cr", "3d", 0.5021, 0.4979, 0.1258], ["Cr", "3d", 0.8375, 0.1625, 0.4677], ["S", "1a", 0, 0, 0.3873], ["S", "1a", 0, 0, 0.8702], ["S", "1b", "1/3", "2/3", 0.2029], ["S", "1b", "1/3", "2/3", 0.7217], ["S", "1c", "2/3", "1/3", 0.0543], ["S", "1c", "2/3", "1/3", 0.5393], ["S", "3d", 0.1554, 0.8446, 0.5426], ["S", "3d", 0.1792, 0.8208, 0.0463], ["S", "3d", 0.4939, 0.5061, 0.8765], ["S", "3d", 0.5102, 0.4898, 0.3822], ["S", "3d", 0.8217, 0.1783, 0.2096], ["S", "3d", 0.8456, 0.1544, 0.7164]], "relaxed_in": "r²SCAN", "starting_structure": "a calculated one from the Materials Project"}, "values": {"sites": {"Ga1": {"Vzz_1e21_V_per_m2": -5.01, "asymmetry": 0.0, "Vzz_axis": "along c (towards a neighbouring S)", "isotope": "69Ga", "quadrupole_coupling_size_MHz": 20.7, "highest_NQR_line_MHz": 10.4}, "Ga2": {"Vzz_1e21_V_per_m2": -1.97, "asymmetry": 0.0, "Vzz_axis": "along c (towards a neighbouring S)", "isotope": "69Ga", "quadrupole_coupling_size_MHz": 8.14, "highest_NQR_line_MHz": 4.07}, "Ga3": {"Vzz_1e21_V_per_m2": 1.4, "asymmetry": 0.0, "Vzz_axis": "along c (towards a neighbouring S)", "isotope": "69Ga", "quadrupole_coupling_size_MHz": 5.8, "highest_NQR_line_MHz": 2.9}, "Ga4": {"Vzz_1e21_V_per_m2": 5.06, "asymmetry": 0.0, "Vzz_axis": "along c (towards a neighbouring S)", "isotope": "69Ga", "quadrupole_coupling_size_MHz": 20.9, "highest_NQR_line_MHz": 10.5}, "Cr1": {"Vzz_1e21_V_per_m2": -0.87, "asymmetry": 0.0, "isotope": "53Cr", "quadrupole_coupling_size_MHz": 3.15, "highest_NQR_line_MHz": 1.57}, "Cr2": {"Vzz_1e21_V_per_m2": 0.7, "asymmetry": 0.0, "isotope": "53Cr", "quadrupole_coupling_size_MHz": 2.54, "highest_NQR_line_MHz": 1.27}, "Cr3": {"Vzz_1e21_V_per_m2": -0.26, "asymmetry": 0.0, "isotope": "53Cr", "quadrupole_coupling_size_MHz": 0.948, "highest_NQR_line_MHz": 0.474}, "Cr4": {"Vzz_1e21_V_per_m2": 0.89, "asymmetry": 0.24, "isotope": "53Cr", "quadrupole_coupling_size_MHz": 3.24, "highest_NQR_line_MHz": 1.64}, "Cr5": {"Vzz_1e21_V_per_m2": -1.99, "asymmetry": 0.47, "isotope": "53Cr", "quadrupole_coupling_size_MHz": 7.23, "highest_NQR_line_MHz": 3.75}, "Cr6": {"Vzz_1e21_V_per_m2": 2.12, "asymmetry": 0.49, "isotope": "53Cr", "quadrupole_coupling_size_MHz": 7.7, "highest_NQR_line_MHz": 4.0}, "S1": {"Vzz_1e21_V_per_m2": 10.2, "asymmetry": 0.0, "isotope": "33S", "quadrupole_coupling_size_MHz": 17.2, "highest_NQR_line_MHz": 8.59}, "S2": {"Vzz_1e21_V_per_m2": 10.7, "asymmetry": 0.0, "isotope": "33S", "quadrupole_coupling_size_MHz": 18.0, "highest_NQR_line_MHz": 9.01}, "S3": {"Vzz_1e21_V_per_m2": 8.47, "asymmetry": 0.0, "isotope": "33S", "quadrupole_coupling_size_MHz": 14.2, "highest_NQR_line_MHz": 7.11}, "S4": {"Vzz_1e21_V_per_m2": -2.38, "asymmetry": 0.0, "isotope": "33S", "quadrupole_coupling_size_MHz": 4.0, "highest_NQR_line_MHz": 2.0}, "S5": {"Vzz_1e21_V_per_m2": -2.93, "asymmetry": 0.0, "isotope": "33S", "quadrupole_coupling_size_MHz": 4.92, "highest_NQR_line_MHz": 2.46}, "S6": {"Vzz_1e21_V_per_m2": 4.95, "asymmetry": 0.0, "isotope": "33S", "quadrupole_coupling_size_MHz": 8.3, "highest_NQR_line_MHz": 4.15}, "S7": {"Vzz_1e21_V_per_m2": -3.21, "asymmetry": 0.69, "isotope": "33S", "quadrupole_coupling_size_MHz": 5.39, "highest_NQR_line_MHz": 2.9}, "S8": {"Vzz_1e21_V_per_m2": 6.87, "asymmetry": 0.54, "isotope": "33S", "quadrupole_coupling_size_MHz": 11.5, "highest_NQR_line_MHz": 6.04}, "S9": {"Vzz_1e21_V_per_m2": -2.0, "asymmetry": 0.38, "isotope": "33S", "quadrupole_coupling_size_MHz": 3.35, "highest_NQR_line_MHz": 1.72}, "S10": {"Vzz_1e21_V_per_m2": 8.87, "asymmetry": 0.42, "isotope": "33S", "quadrupole_coupling_size_MHz": 14.9, "highest_NQR_line_MHz": 7.65}, "S11": {"Vzz_1e21_V_per_m2": 8.32, "asymmetry": 0.19, "isotope": "33S", "quadrupole_coupling_size_MHz": 14.0, "highest_NQR_line_MHz": 7.02}, "S12": {"Vzz_1e21_V_per_m2": 8.63, "asymmetry": 0.07, "isotope": "33S", "quadrupole_coupling_size_MHz": 14.5, "highest_NQR_line_MHz": 7.25}}}, "ground_state": {"method": "r²SCAN", "program": "dft", "energy_above_hull_meV_per_atom": 5, "magnetic_order": "ferrimagnetic", "kind_of_order_is_decided_in_this_method": false}, "notes_on_the_results": {"notes": ["By Löwdin's projections, Ga1's p orbital along the axis of Vzz holds 0.58 electrons, and the two across it 0.53 each on average; Ga2's p orbital along the axis of Vzz holds 0.56 electrons, and the two across it 0.55 each on average; Ga4's p orbital along the axis of Vzz holds 0.51 electrons, and the two across it 0.55 each on average. These counts move charge from anions to cations, so they compare only between sites with like neighbours, and to about 0.03 electron. In our tests an imbalance of under 0.2 electron followed the gradient poorly.", "At Cr1, Cr2, Cr3, Cr4, Cr5, Cr6, S1, S2, S3, S4, S5, S6, S7, S8, S9, S10, S11 and S12, a coarser mesh of k-points may change the gradient by up to a quarter, or by 0.04 × 10²¹ V/m² where it is small.", "The remaining notes are on the crystal's structure and ground state.", "The magnetic order is undecided, since the lowest states are too close to rank with confidence.", "The ground state's bands, in r²SCAN, touch or overlap only slightly, and that functional can close a real gap."]}, "run_times": {"this_property": ["r²SCAN single point with electric field gradients, 2 runs (40 atoms, spin-polarised): 87 s (72 k-points) and 2.7 min (144 k-points) on 16 vCPUs (AMD EPYC).", "r²SCAN single point (40 atoms, 196 k-points, spin-polarised): 3.2 min on 16 vCPUs (AMD EPYC).", "Together these used 2.0 vCPU-hours."]}}